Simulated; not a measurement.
{"formula": "SmEr3S6", "space_group": "P2_1/m", "property": "electric field gradients and quadrupole couplings", "method": {"name": "r²SCAN", "program": "our DFT code", "known_error": "In our tests on 74 crystals, 83 quadrupole couplings of various elements lay typically 10% from the measured ones, and within 25% four times in five, though small ones can be far off."}, "notes": ["The gradients are for atoms at rest. Vzz is the tensor's principal value of largest size. A coupling is the size of eQVzz/h, for the isotope's tabulated quadrupole moment Q (Stone, IAEA, INDC(NDS)-0833, 2021). A site's number counts its element's sites in the structure's order.", "Any hyperfine field from the 4f moments of Sm and Er is left out.", "The remaining notes are on the crystal's structure and ground state.", "Sm and Er are calculated as trivalent, with their 4f electrons held in the core, so those moments and levels are left out. Their PAW files are pslibrary's, regenerated with an added f projector that was set by agreement with VASP.", "Sm's empty 4f level may really lie below the conduction band, and narrow the gap.", "The gap in r²SCAN is typically 20 to 30% too narrow, by our tests."], "caution": "Some of these results are doubtful; see the notes after them.", "structure": {"cell": {"a": 10.965, "b": 3.933, "c": 11.23, "beta": 108.84}, "sites": [["Sm", "2e", 0.0475, 0.25, 0.1938], ["Er", "2e", 0.1613, 0.25, 0.5858], ["Er", "2e", 0.4384, 0.25, 0.3324], ["Er", "2e", 0.681, 0.25, 0.0023], ["S", "2e", 0.1159, 0.25, 0.9633], ["S", "2e", 0.3955, 0.25, 0.56], ["S", "2e", 0.4775, 0.25, 0.1122], ["S", "2e", 0.738, 0.25, 0.7733], ["S", "2e", 0.8046, 0.25, 0.2511], ["S", "2e", 0.9183, 0.25, 0.5949]], "relaxed_in": "r²SCAN", "starting_structure": "a calculated one from the Materials Project"}, "values": {"sites": {"Sm": {"Vzz_1e21_V_per_m2": null}, "Er1": {"Vzz_1e21_V_per_m2": null}, "Er2": {"Vzz_1e21_V_per_m2": null}, "Er3": {"Vzz_1e21_V_per_m2": null}, "S1": {"Vzz_1e21_V_per_m2": -2.97, "asymmetry": 0.11, "Vzz_axis": "towards a neighbouring Sm", "isotope": "33S", "quadrupole_coupling_size_MHz": 4.98, "highest_NQR_line_MHz": 2.49}, "S2": {"Vzz_1e21_V_per_m2": 0.75, "asymmetry": 0.72, "Vzz_axis": "at 53° to its shortest bond (to Er)", "isotope": "33S", "quadrupole_coupling_size_MHz": 1.26, "highest_NQR_line_MHz": 0.68}, "S3": {"Vzz_1e21_V_per_m2": 1.16, "asymmetry": 0.26, "Vzz_axis": "at 82° to its shortest bond (to Er)", "isotope": "33S", "quadrupole_coupling_size_MHz": 1.94, "highest_NQR_line_MHz": 0.984}, "S4": {"Vzz_1e21_V_per_m2": -2.49, "asymmetry": 0.34, "Vzz_axis": "along c (towards a neighbouring Er)", "isotope": "33S", "quadrupole_coupling_size_MHz": 4.19, "highest_NQR_line_MHz": 2.13}, "S5": {"Vzz_1e21_V_per_m2": -1.64, "asymmetry": 0.99, "isotope": "33S", "quadrupole_coupling_size_MHz": 2.75, "highest_NQR_line_MHz": 1.59}, "S6": {"Vzz_1e21_V_per_m2": -3.63, "asymmetry": 0.09, "Vzz_axis": "towards a neighbouring Er", "isotope": "33S", "quadrupole_coupling_size_MHz": 6.08, "highest_NQR_line_MHz": 3.05}}}, "ground_state": {"method": "r²SCAN", "program": "our DFT code", "energy_above_hull_meV_per_atom": 0, "magnetic_order_without_4f_moments": "none"}, "notes_on_the_results": {"notes": ["In 10²¹ V/m², Vzz comes out as −2.94 (asymmetry 0.80) at Sm, +5.55 (asymmetry 0.48) at Er1, +5.81 (asymmetry 0.96) at Er2 and −8.5 (asymmetry 0.14) at Er3. That isn't given as a value, since the 4f electrons are frozen as a round shell, which leaves out their own gradient.", "By Löwdin's projections, S1's p orbital along the axis of Vzz holds 1.64 electrons, and the two across it 1.58 each on average; S4's p orbital along the axis of Vzz holds 1.64 electrons, and the two across it 1.59 each on average; S6's p orbital along the axis of Vzz holds 1.64 electrons, and the two across it 1.58 each on average. These counts move charge from anions to cations, so they compare only between sites with like neighbours, and to about 0.03 electron. In our tests an imbalance of under 0.2 electron followed the gradient poorly.", "Where the asymmetry is near 1, Vzz's sign and axis say little."]}, "run_times": {"this_property": ["Our DFT code, r²SCAN single point with electric field gradients (20 atoms, 90 k-points): 12 s on 16 vCPUs (AMD EPYC).", "Our DFT code, r²SCAN single point (20 atoms, 90 k-points): 16 s on 16 vCPUs (AMD EPYC).", "Together these used 7.5 vCPU-minutes."]}}